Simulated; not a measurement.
{"film": "amorphous Ga₂O₃", "defect": "one H in an oxygen vacancy", "method": "Plane-wave PAW DFT in VASP 6.6.1, with the potentials In_d, Ga_d_GW, Zn, O and H, at 450 eV, in a periodic amorphous cell of about 72 metal atoms, made self-consistent at the one k-point (¼, ¼, ¼). Each run begins with a rough one in PBEsol, which in a charged cell gives a BRMIX warning, as it starts from neutral atoms. Every run is a single point at a structure that r²SCAN relaxed in our DFT code, in a cell that a learned potential had quenched. A defect's structure is a minimum from a search about one site. It needn't be the lowest there, nor its charge the stable one. The cell has one defect for about 100 O, and a uniform background cancels any charge. Its O are matched to the perfect film's by the least movement, which also names any vacant site, and a distance from the defect is from the nearest of that site and its H. r²SCAN and LAK are meta-GGAs, and HSE06 is a screened hybrid. A quadrupole coupling, as NMR sees it, is C_Q = eQV_zz/h, where V_zz is the largest principal value in size of the electric field gradient at the nucleus, with the atoms at rest and no spin. η is that tensor's asymmetry, from 0 to 1, and near 1 the sign of C_Q means little. Q is 2.85783 for ²H, −25.58 for ¹⁷O, 772 for ¹¹⁵In, 107 for ⁷¹Ga and 122 for ⁶⁷Zn, in mb (Pyykkö, Mol. Phys. 116, 1328, 2018), the last good to 8%. The cores are frozen, so their polarisation is left out. The atoms described are any H, any hydroxyl's O, the nearest metal to any H on metal and, where electrons are trapped, the nearby metal or pair of metals whose spheres gain most s electrons in r²SCAN. Beside an H, those must also match the metals that hold the electrons in our DFT code. If that leaves no O or no metal, the most changed one is added, which is that within 4 Å whose 1s level the defect moves most, up or down. In, Ga and Zn count as bonded to O within 2.65, 2.35 and 2.5 Å, and to H within 2.45, 2.2 and 2.25, and H to O within 1.3.", "film's_making": "The film is modelled by 8 cubic, periodic and stoichiometric cells of 180 atoms, with no surface and no hydrogen of their own. A learned potential cooled each from a melt, at 10 K/ps from 1,900 to 700 K, at no pressure. r²SCAN relaxed the cells to zero pressure, though a cube keeps a shear stress of about 1 GPa, and aged them: it put a vacancy (neutral, and +2) or a proton at each O, or a hydride beside each metal atom, relaxed, undid that and relaxed again, and kept any form that was over 0.04 eV lower with no O–O or metal–metal bond. A wider search can still find lower ones. A sputtered or ALD film isn't made so, and its structure may differ.", "known_errors": "Against PySCF's r²SCAN with all electrons in 11 small molecules, the gradients at In, Ga and Zn were on average 10 to 12% too small with the usual potentials, and 2 to 4% with semicore ones, which free the next s and p shells. With either they were about 4% too small at O, and 3% too large at H. In four cells of amorphous InGaZnO₄, semicore potentials raised In's by 10%, Ga's by 9% and Zn's by 4%. No value here is corrected for that. In five defects' cells with the usual potentials, a cutoff of 600 eV or four k-points moved an element's in r²SCAN by under 1% on average. No larger cell was tried, and no second code has repeated a film.", "lab_check": "Against seven measured couplings of Zn, Ga and O in crystalline oxides and hydroxides, r²SCAN's median miss was 20%, which misses our bar of 15%, LAK's 20% and HSE06's 18%. r²SCAN's were 20 to 26% too small at three Ga, 43% at the one Zn, and up to 17% too large at three O. With semicore potentials, which we tried afterwards, its median miss was 18%. We found none at In or H, or in a film.", "series": "Quadrupole couplings: single H atoms in oxygen vacancies in amorphous Ga₂O₃", "cell": {"name": "cell 6, site 144", "atoms_with_no_defect": "Ga72 O108", "side_Å": 12.91, "film's_density_g/cm³": 5.26}, "charge": "−1", "hydrogen_is": "H on metal", "metals_about_the_vacant_site_in_the_perfect_film": "Ga3", "atoms_within_4_Å_of_the_defect_or_described_below,_by_their_numbers_in_this_cell,_xyz_in_Å": "the vacant site: -2.01 0.81 -0.81; H 179: 0.00 0.00 0.00; Ga 17: -1.13 1.03 -0.40; Ga 8: -3.13 -0.26 -0.11; Ga 43: 1.11 -0.73 1.35; O 89: -0.60 1.64 -2.10; O 166: 2.17 -0.48 -0.13; O 143: -0.04 0.34 2.47; O 77: -0.92 2.60 0.81; O 113: -3.74 -1.12 -1.64; O 147: 1.66 2.21 -0.75; O 163: 0.41 -2.39 1.59; Ga 53: 2.35 0.56 -1.67; Ga 37: -1.49 1.35 -3.70; O 128: -4.24 0.19 1.25; O 80: 1.32 -0.53 -2.85; O 121: -2.72 3.95 -1.23; Ga 57: 0.66 -2.18 -2.41; O 170: -2.49 -0.14 -3.95; O 162: 1.32 -2.93 -0.89; Ga 9: -0.78 2.02 2.59; O 79: -2.92 -2.14 0.57; O 176: -1.19 -2.17 -2.35; Ga 0: -1.88 4.12 0.40; O 90: 2.74 -0.49 2.28; O 160: -2.67 2.76 -3.80; Ga 47: -2.53 -2.78 -1.15; Ga 44: -4.33 -0.60 -3.36; Ga 61: 0.88 2.83 -2.34; Ga 67: 3.93 -0.15 0.64", "about_this_form": ["Its H is bonded as at charge +1, and metals nearby trap the two further electrons. Except in Ga-rich films with no In, such forms nearly always lie over their site's form at +1 in HSE06, even with the Fermi level at the conduction edge.", "The film doesn't go back once this defect is undone, so its changes include a lasting rearrangement."], "nuclei": [{"nucleus": "²H of atom 179", "is": "an H on metal", "neighbours_(and_how_many_O_each_metal_has)": "Ga at 1.58 Å (2 O), Ga at 1.90 Å (4 O); nearest O at 2.23 and 2.49 Å", "C_Q_MHz": {"r²SCAN": 0.091, "LAK": 0.095, "HSE06": 0.093}, "η": {"r²SCAN": 0.13, "LAK": 0.13, "HSE06": 0.13}}, {"nucleus": "¹⁷O of atom 90", "is": "the most changed O within 4 Å", "neighbours_(and_how_many_O_each_metal_has)": "Ga at 1.76 Å (4 O), Ga at 1.90 Å (4 O), Ga at 2.05 Å (6 O)", "from_the_defect_Å": 3.6, "in_the_perfect_film": "Ga at 1.84 Å (4 O), Ga at 1.89 Å (4 O), Ga at 1.97 Å (5 O)", "moved_from_there_Å": 0.27, "in_the_perfect_film_in_r²SCAN": {"C_Q_MHz": 7.15, "η": 0.47}, "C_Q_MHz": {"r²SCAN": 5.69, "LAK": 5.3, "HSE06": 5.86}, "η": {"r²SCAN": 0.64, "LAK": 0.62, "HSE06": 0.65}}, {"nucleus": "⁷¹Ga of atom 17", "is": "a metal with a share of the trapped electrons", "neighbours": "O at 1.88 and 1.99 Å; H at 1.58 Å; nearest metal Ga at 2.40 Å", "from_the_defect_Å": 1.0, "in_the_perfect_film": "O at 1.88, 1.91, 1.91, 1.96 and 2.00 Å; nearest metal Ga at 2.76 Å", "moved_from_there_Å": 1.06, "s_electrons_gained_in_r²SCAN": 0.17, "in_the_perfect_film_in_r²SCAN": {"C_Q_MHz": 7.5, "η": 0.63}, "C_Q_MHz": {"r²SCAN": 27.3, "LAK": 27.8, "HSE06": 27.9}, "η": {"r²SCAN": 0.98, "LAK": 0.98, "HSE06": 0.99}}, {"nucleus": "⁷¹Ga of atom 8", "is": "a metal with a share of the trapped electrons", "neighbours": "O at 1.81, 1.85 and 2.02 Å; nearest metal Ga at 2.40 Å", "from_the_defect_Å": 1.7, "in_the_perfect_film": "O at 1.78, 1.81, 1.84 and 1.96 Å; nearest metal Ga at 2.77 Å", "moved_from_there_Å": 0.16, "s_electrons_gained_in_r²SCAN": 0.1, "in_the_perfect_film_in_r²SCAN": {"C_Q_MHz": 33.8, "η": 0.57}, "C_Q_MHz": {"r²SCAN": 40.6, "LAK": 41.2, "HSE06": 41.5}, "η": {"r²SCAN": 0.25, "LAK": 0.28, "HSE06": 0.26}}], "other_atoms_within_4_Å": {"columns": "the atom (and its neighbours), its distance from the defect in Å, C_Q in MHz in the perfect film in r²SCAN, the same here in r²SCAN, LAK and HSE06, and η here in r²SCAN", "rows": ["Ga 43 (4 O and 1 H, was 4 O) 1.90 -19.8 -19.3 -19.4 -20.2 0.49", "O 89 (Ga3) 2.08 4.65 5.91 5.56 6.09 0.21", "O 166 (Ga3) 2.23 4.46 3.84 -3.60 4.00 1.00", "O 143 (Ga3) 2.49 5.95 6.21 5.78 6.42 0.24", "O 77 (Ga3) 2.65 6.61 6.18 5.81 6.34 0.21", "O 113 (Ga3) 2.72 5.63 5.83 5.49 6.00 0.43", "O 147 (Ga3) 2.86 5.98 5.24 5.00 5.33 0.37", "O 163 (Ga2) 2.90 -4.63 -4.98 -4.67 -5.22 0.82", "Ga 53 (5 O) 2.94 -17.5 -8.3 -8.3 -8.7 0.63", "Ga 37 (4 O) 2.99 24.2 11.7 11.6 12.2 0.44", "O 128 (Ga3) 3.10 5.63 5.26 4.89 5.48 0.29", "O 80 (Ga3) 3.19 6.26 6.00 5.59 6.22 0.17", "O 121 (Ga3) 3.25 5.33 5.11 4.81 5.18 0.63", "Ga 57 (4 O) 3.32 16.9 11.3 11.4 11.7 0.70", "O 170 (Ga3) 3.32 5.59 5.45 5.02 5.64 0.56", "O 162 (Ga3) 3.33 6.76 7.00 6.70 7.13 0.20", "Ga 9 (4 O) 3.37 -17.9 -17.7 -17.8 -18.5 0.92", "O 79 (Ga3) 3.39 5.96 6.00 5.63 6.15 0.91", "O 176 (Ga3) 3.42 6.40 6.15 5.78 6.34 0.59", "Ga 0 (4 O) 3.53 10.4 11.5 11.5 11.9 0.41", "O 160 (Ga3) 3.63 6.28 6.04 5.62 6.25 0.39", "Ga 47 (5 O) 3.64 9.1 -8.8 -8.9 -9.1 0.83", "Ga 44 (5 O) 3.72 -17.2 -14.6 -14.7 -15.1 0.99", "Ga 61 (4 O) 3.78 -18.5 -27.9 -27.9 -29.0 0.77", "Ga 67 (6 O, was 5 O) 3.98 15.1 15.8 16.1 16.4 0.49"]}, "run_times": ["r²SCAN ground state, with core levels and field gradients, in VASP, 2 runs (180 atoms): 647 to 778 s each on 16 vCPUs (AMD EPYC).", "LAK ground state, with core levels and field gradients, in VASP (180 atoms): 651 s on 16 vCPUs (Intel Xeon).", "HSE06 ground state, with core levels and field gradients, in VASP (180 atoms): 3,183 s on 16 vCPUs (Intel Xeon)."]}